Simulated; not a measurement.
{"formula": "MoB", "space_group": "I4_1/amd", "property": "core-level shift in X-ray photoemission", "of": {"line": "Mo 3d", "reference": "molybdenum, in space group 229"}, "method": {"name": "r²SCAN without spin–orbit coupling, with a core electron lifted to the Fermi level on one atom in a supercell of 72 atoms, and the valence electrons relaxed (ΔSCF). Our own script subtracts the reference crystal's result", "program": "VASP 6.6.1", "known_error": "In our tests on 43 lines of metals it missed the measured shifts by 0.3 eV on average, and Pd's and Pt's in intermetallics were about 0.6 too high."}, "notes": ["A positive shift is a higher binding energy than the reference's. The initial-state part is from the level's depth in the ground state, and the screening part is positive where the hole is screened less well than in the reference. Satellites, vibrations and surfaces are left out.", "The level's depth is from the crystal's own cell, and the screening part from two runs of the supercell with the same settings, with the hole and without. There the hole's atom is a species of its own, and the others may have softer PAW files.", "The reference was calculated at its measured structure."], "values": {"binding_energy_from_the_fermi_level_eV": 228.12, "binding_energy_shift_eV": 0.22, "initial_state_part_eV": 0.31, "screening_part_eV": -0.09, "counted_from": "the Fermi level", "reference_counted_from": "the Fermi level"}, "structure": {"origin_choice": 2, "cell": {"a": 3.115, "c": 16.963}, "sites": [["Mo", "8e", 0, 0.25, 0.0718], ["B", "8e", 0, 0.25, 0.2196]], "relaxed_in": "r²SCAN", "starting_structure": "a measured one from the Crystallography Open Database"}, "ground_state": {"method": "r²SCAN", "program": "our DFT code", "energy_above_hull_meV_per_atom": 0, "magnetic_order": "none"}, "run_times": {"this_property": ["VASP, r²SCAN ground state with its core levels, 2 runs: 26 s (1 atom, 24×24×24 k-mesh) and 33 s (8 atoms, 1,024 k-points) on 16 vCPUs (AMD EPYC).", "VASP, r²SCAN ΔSCF core-level binding energy from a ground state and a core-hole run, 2 runs: 4.3 min (27 atoms, 4×4×4 k-mesh) and 14 min (72 atoms, 32 k-points) on 16 vCPUs (AMD EPYC).", "Together these used 5.3 vCPU-hours.", "Its runs, timed or not, include those on its reference."]}}